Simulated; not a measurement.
{"formula": "TaNb4Sn", "space_group": "C2/m", "property": "orbital make-up of the electronic states", "method": {"name": "r²SCAN, with Löwdin's projections of the states", "program": "our DFT code", "known_error": "In our tests on 61 crystals, our DFT code and VASP agreed within 0.05 eV on a centre and 1 point on a share nine times in ten, but another choice of orbitals often changes a share by 10 to 60% of itself, and typically moves a centre by 0.1 eV, or by 0.3 for an early metal's d and 0.7 for a metal's p."}, "notes": ["Our DFT code projects the states on free atoms' orbitals, made orthogonal by Löwdin's method, and our own script averages over energy, so counts and shares are approximate.", "A shell's centre is the mean energy of the middle 80% of its filled states, over all its element's atoms, and its marks are the means around their 10% and 90% points. Its count includes its share of the bonds, so a formally empty shell has one too.", "Energies are from the Fermi level, and states are counted down to −17 eV. A shell may have gaps between its marks, so its centre is a mean and needn't be a level. Weight in a distant band can pull a mark far out, and the centre too.", "Densities of states are of both spins, and are converged to about 5%, except beside narrow peaks and in dips. Those at the Fermi level are averaged over about 0.1 eV, so beside a steep edge they take in its tail.", "The rest of the states lies in shells that aren't named, such as most elements' outer s, or in no orbital, as between the atoms. Most metals' empty p shells aren't projected on, so their neighbours' counts and shares take in part of that weight.", "These states are calculated without spin–orbit coupling, which would split Sn 5p and Ta 5d."], "values": {"filled_shells": {"Ta 5d": {"electrons_per_atom": 3.9, "centre_eV": -1.81, "lower_mark_eV": -3.5, "upper_mark_eV": -0.5}, "Nb 4d": {"electrons_per_atom": 4.3, "centre_eV": -1.83, "lower_mark_eV": -3.9, "upper_mark_eV": -0.4}, "Sn 5s": {"electrons_per_atom": 1.2, "centre_eV": -8.36, "lower_mark_eV": -9.4, "upper_mark_eV": -4.6}, "Sn 5p": {"electrons_per_atom": 2.8, "centre_eV": -3.31, "lower_mark_eV": -5.2, "upper_mark_eV": -0.9}}, "states_at_the_fermi_level_per_eV_per_atom": 1.01, "mean_states_per_eV_per_atom_in_ranges_from_the_fermi_level": {"−1.5 to 0 eV": 1.16, "−0.3 to 0 eV": 1.0, "0 to 0.3 eV": 0.95, "0 to 1.5 eV": 0.65}, "shares_at_the_fermi_level_percent": {"Nb 4d": 74, "Ta 5d": 12, "Sn 5p": 3, "Sn 5s": 1, "the rest": 10}, "states_at_the_fermi_level_per_eV_per_atom_of_its_element": {"Ta 5d": 0.74, "Nb 4d": 1.13, "Sn 5s": 0.043, "Sn 5p": 0.19}}, "structure": {"cell": {"a": 10.142, "b": 3.467, "c": 6.654, "beta": 106.94}, "sites": [["Ta", "2a", 0, 0, 0], ["Nb", "4i", 0.3234, 0, 0.677], ["Nb", "4i", 0.3356, 0, 0.164], ["Sn", "2c", 0, 0, 0.5]], "relaxed_in": "r²SCAN", "starting_structure": "a calculated one from the Alexandria database"}, "ground_state": {"method": "r²SCAN", "program": "our DFT code", "energy_above_hull_meV_per_atom": 118, "magnetic_order": "none"}, "notes_on_the_results": {"notes": ["Within 1.5 eV of the Fermi level the density of states, per eV and atom and averaged over about 0.1 eV, is highest (1.52) at −1.15 eV. It stays above half of that from −2.48 to +0.33 eV, which reaches beyond those 1.5 eV. Within 1.5 eV of the Fermi level it is lowest (0.37) at +1.30 eV."]}, "run_times": {"this_property": ["Our DFT code, r²SCAN single point with density of states (6 atoms, 726 k-points, 4,400-point k-mesh for the density of states): 24 s on 16 vCPUs (AMD EPYC)."]}}